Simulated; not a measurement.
{"property": "adsorption energy beyond DFT", "adsorbate": "AlMe2Cl", "adsorbate_name": "chlorodimethylaluminium", "adsorbate_formula": "C2H6AlCl", "surface": "TiN(111), with a full layer of NH in the places of the next N", "series": ["Adsorption of the methylaluminium chlorides on TiN(111), with a full layer of NH in the places of the next N, changing the number of Cl", "Adsorption of compounds of Al on TiN(111), with a full layer of NH in the places of the next N, changing the ligands", "Adsorption of AlMe2Cl on NHx-ended nitrides, changing the nitride", "Adsorption of AlMe2Cl on TiN(111), changing how the surface is ended"], "definition": "The energy of the slab with one adsorbate, less those of the relaxed clean slab and the free adsorbate, so that a negative one means binding. It has no zero-point, thermal or spin–orbit term.", "slab": "The slab was cut from the bulk crystal, with 7 atomic layers, of which 4 are Ti. The lowest 3 are held at the bulk's places. A held layer of O covers its back. Its cell has 48 Ti, 48 N, 12 H and 12 O, and one adsorbate on one side, which is 1.08 per nm².", "structures": "A value beyond DFT is from single points on r²SCAN+rVV10's lattice and structures, and not at its own minimum. The structure with the adsorbate is the lowest found in which it stays whole, from poses that learned potentials proposed. Its Al is bonded to 1 N of the surface. It accepts 2 hydrogen bonds. Within the slab 1 N–H bond opened and 1 N–H bond formed.", "methods": {"RPA": "Exact exchange and the RPA's correlation on PBEsol's orbitals, with PAW, cutoffs of 570 eV for the orbitals and 200 eV for the response, and the DFT code's own corrections for that cutoff and for the mesh. It takes the whole slab, without spin, in a cell 26 Å high, with a shifted 2×2 mesh, and the free adsorbate in a box. The slab has Fermi–Dirac smearing of 0.1 eV.", "the functionals": "Plane-wave PAW DFT, with a dipole correction and Gaussian smearing of 0.2 eV, extrapolated to none. r²SCAN+rVV10 relaxed the slabs at a cutoff of 570 eV with a shifted 2×2 mesh, and their energies are single points with a shifted 3×3 mesh. rev-vdW-DF2 and vdW-DF2 each relaxed the lowest structure and its references again, with no search of its own (so a looser form may be lower in it) and with the slab scaled to its own lattice, at 510 eV (570 for vdW-DF2). The free adsorbate is in a box, at Γ with 0.01 eV of smearing, relaxed from a conformer that the learned potential OrbMol chose. The DFT code's cutoffs are the middle of a smooth edge, and its single points have its search for lower electronic states. The slab's runs have no spin."}, "known_errors": {"beyond DFT": "This sort of face and adsorbate is unchecked against measurements. In tests of convergence alone, a finer mesh or a higher response cutoff moved the RPA by 0.01 eV (1%) on average.", "the functionals": "This sort of face wasn't checked against measurements. On others r²SCAN+rVV10 mostly bound small adsorbates too strongly, with mean errors of 23% for atoms, radicals and CO on bare metals, 31% for other molecules there and 41% on bare conducting compounds. Against the RPA on its own structures, on Cu, Ru, Mo and TiN, r²SCAN+rVV10 bound molecules more strongly by 0.42 eV on average (44%, in 38 cases), and atoms and radicals by 0.45 eV (12%, in 17). rev-vdW-DF2 did so by 21% and 13%. In 70 random cases, two searches that were at least as thorough as this one differed by over 0.05 eV in five (by up to 1.2 eV, or about 50%), and in a sixth only one of them found a minimum with the molecule whole. So a lower structure is missed in a few per cent or more. In 25 cases, 1.3 to 2 times the area moved the energy by 0.02 eV on average (1%), and 0.19 at most. On ten metallic faces two more held layers moved CO's and O's energies by 0.06 eV on average (2%), and by 0.13 at most."}, "notes": ["The full, ordered layer is an idealised ending.", "The energies count from a single molecule, but its vapour can be largely dimers or larger clusters, from which it would bind less strongly."], "adsorption_energy_eV": {"RPA": -1.24, "r²SCAN+rVV10": -1.5, "rev-vdW-DF2": -1.28, "vdW-DF2": -0.93}, "agreement": "All the methods agree on the sign.", "structure": {"about": "In Å, from the slab's nearest atom, with z along the outward normal.", "cell_ang": [[10.347, 0.0, 0.0], [-5.174, 8.961, 0.0], [0.0, 0.0, 31.0]], "adsorbate": ["Al 0.13 0.06 1.92", "C 0.46 1.82 2.77", "H 0.62 1.60 3.83", "H -0.40 2.50 2.76", "H 1.33 2.40 2.45", "C 1.33 -1.27 2.78", "H 1.01 -1.32 3.83", "H 2.38 -0.94 2.82", "H 1.33 -2.31 2.42", "Cl -1.90 -0.44 2.77"], "nearest_atoms_of_the_slab": ["N 0.00 0.00 0.00", "H 0.01 2.96 0.93", "H 2.58 -1.50 0.94", "H -0.04 -2.98 0.96", "H 2.61 1.49 0.96", "H -2.53 -1.49 0.93", "H -2.61 0.76 0.87", "H 2.58 4.49 0.96", "H 2.64 -4.39 0.96", "N 0.00 -3.00 -0.06", "N 2.60 -1.50 -0.07", "N 0.00 3.00 -0.08", "N 2.60 1.49 -0.06", "H -2.65 2.34 0.72", "N -2.59 -1.49 -0.09", "N -2.68 1.49 0.14", "Ti 0.86 1.47 -1.08", "Ti 0.86 -1.47 -1.07", "N 2.59 4.48 -0.06", "H 5.20 -0.01 0.96", "N 2.59 -4.50 -0.05", "Ti -1.66 -0.03 -1.13"]}, "run_times": ["the RPA on PBEsol's orbitals, in the DFT code, 2 runs (120 to 130 atoms): 188 to 201 s each on one H200.", "the RPA on PBEsol's orbitals, for the free adsorbate, in the DFT code (10 atoms): 28 s on one H100."]}